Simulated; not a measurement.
{"formula": "Ni2ScTaO6", "space_group": "R3", "property": "lattice thermal conductivity", "of": {"temperature_K": 600}, "method": {"name": "the phonons' Boltzmann equation with three-phonon, four-phonon and isotope scattering but none by spins, and wave-like tunnelling between branches, on forces from r²SCAN+U", "program": "The DFT code, phono3py 4.13 and FourPhonon 1.3, with our own scripts for the force constants", "known_error": "In our test of r²SCAN near 300 K on 7 crystals with such strongly damped phonons, it was typically a factor of 1.4 from the measured value, and mostly too low. None of those was a metal or a magnet, or held hydrogen."}, "notes": ["The crystal is taken as perfectly ordered, and any mixing of its elements on one kind of site, as in a solid solution, would usually lower the conductivity, and greatly if their masses differ widely.", "The conductivity is a mean over directions, for the perfect lattice as it is at 0 K, whether or not that survives to this temperature.", "The force constants were fitted to the forces in 142 randomly displaced supercells, with Born charges found by perturbation theory with PBEsol+U, on the crystal as relaxed in that, with a U of 6.2 eV on Ni.", "The forces are those of the ferrimagnetic state that was calculated, at 0 K. Heat that the spins carry is left out, and so is their scattering of phonons. That scattering would lower the lattice's part, above all where the spins are disordered. In our test at 300 K, MnF₂, MnO and MnTe, and NiO and Fe₂O₃ with a U, came out at 0.7 to 1.4 times their measured conductivities, but Cr₂O₃ at 3.4 times.", "The strongest bonds set the cubic forces' share, which says little of a loosely held atom.", "The carriers' medians are weighted by the heat that each mode carries, and that of the free path needn't be the product of the other two. These medians follow whichever modes still carry the heat, so more scattering can raise them.", "Branches are counted from the lowest at each wavevector.", "The phonons' mesh has 1,089 wavevectors, and a listed mode's share of the heat is that of all its equivalent wavevectors together. The modes nearest Γ also stand for the longer waves that the mesh misses, so their shares, and those of the lowest frequencies, depend on the mesh.", "Tunnelling between branches is in the conductivity, and is left out of the shares of the heat and of the medians.", "An element's sites are numbered in the order in which the structure lists them.", "The heat capacity and the diffusivity too are the vibrations' alone.", "Wavevectors q are in the reciprocal axes of the conventional cell.", "The values leave out spin–orbit coupling.", "The remaining notes are on the crystal's structure and ground state.", "In our tests on oxides of divalent Mn or Ni, the gap in r²SCAN with a U was mostly too narrow, by up to 1.8 eV.", "r²SCAN+U can choose the wrong magnetic order, or give one to a crystal that really has none."], "caution": "Some of these results are doubtful; see the notes after them.", "structure": {"cell": {"a": 5.157, "c": 14.142}, "sites": [["Ni", "3a", 0, 0, 0], ["Ni", "3a", 0, 0, 0.4987], ["Sc", "3a", 0, 0, 0.7046], ["Ta", "3a", 0, 0, 0.2012], ["O", "9b", 0.0266, 0.3435, 0.2649], ["O", "9b", 0.0371, 0.6679, 0.769]], "relaxed_in": "r²SCAN+U (U = 2.4 eV on Ni)", "starting_structure": "a calculated one from the Alexandria database"}, "values": {"conductivity_W_per_m_K": 4.5, "conductivity_by_axis_W_per_m_K": {"a": 4.5, "b": 4.5, "c": 4.4}, "isotopically_pure_conductivity_W_per_m_K": 4.5, "conductivity_in_100_nm_grains_W_per_m_K": 3.1, "conductivity_by_axis_within_one_100_nm_grain_W_per_m_K": {"a": 3.1, "b": 3.1, "c": 3.1}, "frequency_below_which_heat_is_carried_in_100_nm_grains_cm-1": {"50%": 76, "90%": 199}, "percent_of_heat_by_the_lowest_three_branches_in_100_nm_grains": 86, "lattice_thermal_diffusivity_mm2_per_s": 1.3, "isochoric_heat_capacity_MJ_per_m3_K": 3.55, "heat_carriers": {"median_free_path_nm": 35, "median_speed_km_per_s": 3.3, "median_lifetime_ps": 7.4, "percent_of_heat_capacity_that_carries_half_the_heat": 0.38}, "frequency_below_which_heat_is_carried_cm-1": {"50%": 61, "90%": 128}, "percent_of_heat_by_frequency_cm-1": {"0 to 25": 6, "25 to 50": 36, "50 to 75": 21, "75 to 100": 19, "100 to 125": 8, "125 to 150": 1, "150 to 175": 1, "175 to 200": 2, "200 to 225": 2, "over 225": 4}, "percent_of_heat_by_branch": {"1": 37, "2": 25, "3": 29, "4": 0, "5": 1, "6": 1, "7 to 30": 7}, "modes_that_carry_the_most_heat": [{"branch": 3, "at": "q = (1/11, 0, 0)", "equivalent_wavevectors": 6, "frequency_cm-1": 46, "speed_km_per_s": 6.6, "lifetime_ps": 22, "percent_of_heat": 8.5}, {"branch": 1, "at": "q = (1/11, 0, 0)", "equivalent_wavevectors": 6, "frequency_cm-1": 23, "speed_km_per_s": 3.4, "lifetime_ps": 58, "percent_of_heat": 6.0}, {"branch": 1, "at": "q = (0, 1/11, 1/3)", "equivalent_wavevectors": 6, "frequency_cm-1": 35, "speed_km_per_s": 3.3, "lifetime_ps": 44, "percent_of_heat": 4.2}, {"branch": 3, "at": "q = (0, 0, 1/3)", "equivalent_wavevectors": 2, "frequency_cm-1": 50, "speed_km_per_s": 6.2, "lifetime_ps": 28, "percent_of_heat": 4.1}, {"branch": 1, "at": "q = (1/11, 0, 1/3)", "equivalent_wavevectors": 6, "frequency_cm-1": 35, "speed_km_per_s": 3.3, "lifetime_ps": 36, "percent_of_heat": 3.6}, {"branch": 2, "at": "q = (0, 1/11, 1/3)", "equivalent_wavevectors": 6, "frequency_cm-1": 37, "speed_km_per_s": 3.5, "lifetime_ps": 27, "percent_of_heat": 2.8}, {"branch": 2, "at": "q = (1/11, 0, 0)", "equivalent_wavevectors": 6, "frequency_cm-1": 26, "speed_km_per_s": 3.8, "lifetime_ps": 22, "percent_of_heat": 2.8}, {"branch": 3, "at": "q = (1/11, 0, 1/3)", "equivalent_wavevectors": 6, "frequency_cm-1": 67, "speed_km_per_s": 6.1, "lifetime_ps": 7.5, "percent_of_heat": 2.5}], "heat_capacity_weighted_anharmonic_linewidth_percent_of_frequency": 4.2, "cubic_forces_at_classical_thermal_displacements_percent_of_harmonic": 22, "four_phonon_percent_of_heat_carrying_phonons_scattering": 7, "tunnelling_percent_of_conductivity": 12}, "ground_state": {"method": "r²SCAN+U", "program": "dft", "energy_above_hull_meV_per_atom": 39, "magnetic_order": "ferrimagnetic"}, "notes_on_the_results": {"notes": ["The conductivity would be 6% higher without four-phonon scattering, and unchanged in the relaxation-time approximation.", "Our own correction for the longest sound waves, which phono3py's mesh samples poorly, gives 14% of the conductivity.", "The grains' walls are taken to scatter every phonon. The conductivity in grains includes 0.54 W/(m K) of tunnelling, which was calculated again with the walls' scattering added to the modes' widths. The values by axis within one grain include tunnelling.", "Tunnelling isn't calculated again for the mean values without four-phonon scattering and with one isotope of each element, but is held at 0.54 W/(m K).", "By the fitted force constants, the lowest optical mode at Γ is 159 cm⁻¹, moving the atoms mostly along c, with 63% of its kinetic energy on Ni (61% on Ni2) and 30% on Ta; and the lowest mode of the waves that double the cell, at q = (0, 1/2, 1), is 97 cm⁻¹, with 67% of its kinetic energy on Ta, 15% on Ni and 11% on O. A mode can be low because its atoms are heavy, so these shares needn't show which atom is held most loosely.", "At 600 K its phonons are strongly damped. Heat then also shifts their frequencies, which is left out, and can change the value by a third or more.", "A separate calculation of its harmonic spectrum, by frozen waves, found no imaginary mode at its own wavevectors.", "The remaining notes are on the crystal's structure and ground state.", "Its opposed Ni moments are equal, as in an antiferromagnet, and it counts as ferrimagnetic only because no symmetry relates their sites."]}, "run_times": {"this_property": ["Drawing of randomly displaced supercells: 2 s on 4 vCPUs (Intel Xeon).", "r²SCAN+U single point, 110 runs (spin-polarised): from 9 s (50 atoms, 6 k-points) to 39 s (40 atoms, 12 k-points) on 16 vCPUs, summing to 33 min.", "r²SCAN+U single point, 36 runs (30 atoms, spin-polarised): from 27 s (9 k-points) to 55 s (12 k-points) on 4 vCPUs (Intel Xeon), summing to 23 min.", "PBEsol+U single point, 2 runs (10 atoms, spin-polarised): 14 s (98 k-points) and 19 s (7×7×7 k-mesh) on 4 vCPUs (Intel Xeon).", "PBEsol+U relaxation (10 atoms, 98 k-points, spin-polarised, 5 steps): 16 s on 4 vCPUs (Intel Xeon).", "PBEsol+U single point with band energies, 3 runs (10 atoms, 7×7×7 k-mesh, spin-polarised): from 44 s (bands at 30 k-points) to 61 s (bands at 93 k-points) on 4 vCPUs (Intel Xeon), summing to 2.5 min.", "PBEsol+U DFPT permittivity and Born charges with their ground state (10 atoms, 98 k-points, further k-points of its own for the field's response, spin-polarised): 32 s on 16 vCPUs (Intel Xeon).", "phono3py and FourPhonon, phonon Boltzmann transport with three-phonon scattering and randomly sampled four-phonon processes, after a fit of force constants to given forces (10 atoms, 1,089 three-phonon q-points): 3.8 min on 16 vCPUs (Intel Xeon).", "Together these used 12 vCPU-hours."]}}